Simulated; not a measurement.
{"formula": "BaMg2Al2N4", "space_group": "Cm", "property": "electronic permittivity and Born charges", "method": {"name": "HSE06 perturbation theory, with the ions held, on the structure from r²SCAN", "program": "our DFT code", "known_error": "In our tests of HSE06 on 19 crystals without moments, the electronic permittivity was typically 2% from the measured one, and at worst 35% too low."}, "notes": ["The indices and the reflectance, at normal incidence, hold well below the gap and above the vibrations, and the polarisability is by Clausius and Mossotti's relation. A single permittivity is a mean over directions, and the single index and the reflectance follow from the mean electronic permittivity. The principal indices are listed lowest first, and the birefringence is their spread.", "Tensors have x along a and y in the plane of a and b, and a Born tensor is that of the atom at its site's listed position, with a row for each direction of the field. An element's sites are numbered in the structure's order.", "The structure's stability wasn't tested in HSE06.", "The remaining notes are on the crystal's structure and ground state.", "The gap in r²SCAN is typically 20 to 30% too narrow, by our tests."], "caution": "The crystal's structure or ground state is in some doubt; see the notes after the results.", "values": {"electronic_permittivity": 4.99, "refractive_index": 2.23, "principal_refractive_indices": [2.198, 2.246, 2.26], "birefringence": 0.062, "reflectance_below_the_gap": 0.146, "electronic_polarisability_Å3_per_formula_unit": 15.7, "electronic_permittivity_tensor": [[5.11, 0, -0.01], [0, 4.83, 0], [-0.01, 0, 5.05]], "born_charges_e": [{"site": "Ba", "mean": 2.84, "tensor": [[2.84, 0, -0.01], [0, 2.8, 0], [0.02, 0, 2.87]]}, {"site": "Mg1", "mean": 1.79, "tensor": [[1.75, 0, -0.05], [0, 1.68, 0], [-0.07, 0, 1.94]]}, {"site": "Mg2", "mean": 1.82, "tensor": [[1.85, 0, -0.04], [0, 1.63, 0], [0.03, 0, 1.97]]}, {"site": "Al1", "mean": 2.52, "tensor": [[2.62, 0, 0.03], [0, 2.72, 0], [-0.04, 0, 2.22]]}, {"site": "Al2", "mean": 2.5, "tensor": [[2.53, 0, 0.05], [0, 2.6, 0], [0.07, 0, 2.38]]}, {"site": "N1", "mean": -2.86, "tensor": [[-2.52, 0, 0.01], [0, -3.21, 0], [0.04, 0, -2.85]]}, {"site": "N2", "mean": -2.89, "tensor": [[-2.97, 0, -0.36], [0, -3.04, 0], [-0.31, 0, -2.64]]}, {"site": "N3", "mean": -2.84, "tensor": [[-2.84, 0, -0.06], [0, -2.66, 0], [-0.14, 0, -3.03]]}, {"site": "N4", "mean": -2.88, "tensor": [[-3.26, 0, 0.42], [0, -2.53, 0], [0.39, 0, -2.85]]}]}, "structure": {"cell": {"a": 11.581, "b": 3.387, "c": 8.254, "beta": 134.47}, "sites": [["Ba", "2a", 0, 0, 0], ["Mg", "2a", 0.1838, 0, 0.8214], ["Mg", "2a", 0.3785, 0, 0.5513], ["Al", "2a", 0.6459, 0, 0.4567], ["Al", "2a", 0.8155, 0, 0.1887], ["N", "2a", 0.2256, 0, 0.6176], ["N", "2a", 0.4151, 0, 0.2161], ["N", "2a", 0.6161, 0, 0.8714], ["N", "2a", 0.7601, 0, 0.357]], "relaxed_in": "r²SCAN", "starting_structure": "a calculated one, made by putting other elements into a structure from the Materials Project or the Crystallography Open Database and relaxing it with the learned potential PET-OMat"}, "ground_state": {"method": "r²SCAN", "program": "our DFT code", "energy_above_hull_meV_per_atom": 6, "magnetic_order": "none"}, "repeats": [{"of": "the electrons' response", "report": ["Electronic permittivity: no result. By our estimate, VASP's finite fields in HSE06 would take longer for this cell and gap than we allow."]}], "notes_on_the_results": {"notes": ["The remaining notes are on the crystal's structure and ground state.", "The crystal lies 6 meV per atom above another structure of this formula, one from our own calculations in space group P4/m."]}, "run_times": {"this_property": ["Our DFT code, HSE06 single point (9 atoms, 48 k-points): 11 s on 16 vCPUs (AMD EPYC).", "Our DFT code, HSE06 DFPT permittivity and Born charges with their ground state (9 atoms, 48 k-points, further k-points of its own for the field's response): 47 s on 16 vCPUs (AMD EPYC).", "Together these used 15 vCPU-minutes."]}}